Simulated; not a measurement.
{"material": "amorphous SiO₂/largely crystalline HfO₂ with an oxide layer of 75% Ti and 25% C", "family": "dipole layers between amorphous silica and largely crystalline hafnia", "design": {"dopant": "Ti", "codopant": "C", "share": 25}, "added_cations_1e14_per_cm2": {"C": 1.81, "Ti": 5.44}, "method": "Learned potentials made this structure. NEP89 quenched the two films, and PET-MAD relaxed them, and then, with every mass set to 25 u, melted the middle of the stack at 5000 K, held it at 3200 K for 4.5 ps, cooled it to 1400 K in 9 ps and then to 100 K, and relaxed it. r²SCAN at 500 eV (PAW, Γ point, dipole correction) then relaxed it for up to 12 steps, towards 0.12 eV/Å. Atoms tagged 0 stayed where the potentials put them, and those tagged 2 moved as one body. The undoped stacks' and crystalline oxides' values were calculated beforehand in the DFT code, with the same PAW files. A threshold shift is the vacuum step of a blank, which is the same stack with a layer of HfO₂, less this stack's. In trials with C alone, no chain of bonds joined the silica to the hafnia in 12 of 16 cells. The shift of such a cell is that of two separate faces with the oxide between them, and not of a bonded gate stack. About half of the carbon was free CO₂.", "check_against_measurements": "This method missed its check: for six elements, differences between mean shifts were 0.32 V off, where 0.25 was allowed and predicting no change gives 0.44. That supports a large change's direction, and not its size. The other quantities are unchecked. No measured shift was compared for C. Measured with Ti alone, in other stacks: about +0.25 V for 1 nm of its oxide (Maeng et al., Applied Physics Letters 96, 082905, 2010).", "limits": "There is no silicon channel, gate metal or fixed charge, and the layer was put at the interface by hand. The potentials have no explicit long-range electrostatics. PET-MAD's energies favour large dipoles more than r²SCAN's do, so it probably exaggerates differences between layers. The slab's free faces can set its gap. The melt's height is fixed by an assumed volume for each oxide, which the added thickness mostly repeats.", "note": "This is one small glass. Its step scatters from glass to glass by 0.6 to 1.2 V, depending on the layer, so only the mean of many is a prediction. A state's shares are as the DFT code divides it among the atoms, and another division would give other shares.", "zero_of_the_shifts": "The blank only adds HfO₂ to HfO₂, which should shift nothing, yet its vacuum step lies 0.26 ± 0.05 V from that of the stack with no layer, for an unknown cause. So the zero of these shifts is unsure by about that much, and those from the blank were mostly more negative than the measured ones. This layer's mean shift is negative from the blank and positive from the stack with no layer, so the calculation doesn't show which way it moves a threshold.", "threshold_shift_of_all_cells_V": {"mean": -0.143, "standard_error": 0.059, "cells": 124, "mean_from_the_stack_with_no_layer": 0.131}, "r2SCAN": {"vacuum_step_hafnia_less_silica_eV": -2.195, "slab_gap_eV": 3.525, "highest_filled_state_shares": {"O": 0.94, "Si": 0.02, "Hf": 0.0, "Ti": 0.03, "C": 0.01}, "lowest_empty_state_shares": {"O": 0.22, "Si": 0.01, "Hf": 0.05, "Ti": 0.72, "C": 0.0}, "threshold_shift_V": 0.702, "largest_force_left_eV_per_angstrom": 0.225, "dopants": {"C": {"effective_coordination_number": 2.98, "oxygen_bond_angstrom": 1.282, "share_of_its_oxygens_on_Si": 0.0, "share_of_its_oxygens_on_Hf": 0.33}, "Ti": {"effective_coordination_number": 4.2, "oxygen_bond_angstrom": 1.852, "share_of_its_oxygens_on_Si": 0.35, "share_of_its_oxygens_on_Hf": 0.46}}, "Si_O_Si_bridges": 42, "oxygens_on_one_Si": 12, "O_O_bonds": 0}, "HSE06_on_that_structure": {"vacuum_step_hafnia_less_silica_eV": -2.342, "slab_gap_eV": 4.852}, "structure_from_the_learned_potentials": {"cell_angstrom": [10.5, 10.5, 29.0], "elements": "O Si Si O O Si Si O O Si O O Si O O O O O Si O O O O O O O O O Si O O Si O O O Si Si O O O Si O O O Si O O Si O O Si Si Si O Si O O O O Si O O Si Si Si O Si Si O O O O Hf Hf O Hf Hf O O O Hf Hf O O O O O O O O O O Hf O O O Hf Hf Hf O O O O O O Hf O Hf O O O O O O O O O Hf Hf Hf O O O Hf O O O Hf O O Hf Hf Hf O O Hf O O Hf O O Hf O Hf Ti Ti O O O O O O O C Ti Ti O C O O O O O Ti O O O Ti", "tags": "100010111110100100110000101010101110111100001000010111000110101000100110121112112212122212122221121221112221121211222221211111121211212222111122111111111111111111111111", "positions_angstrom": [[0.1, 0.024, 9.772], [2.773, 7.508, 5.884], [5.548, 6.995, 6.688], [3.584, 1.217, 7.629], [2.67, 1.878, 9.95], [3.217, 6.475, 8.394], [10.08, 6.596, 9.879], [3.259, 3.21, 12.188], [4.151, 10.229, 9.879], [4.516, 9.865, 11.441], [8.388, 2.398, 9.156], [2.497, 7.604, 7.483], [2.738, 3.327, 10.672], [8.548, 8.969, 5.726], [0.393, 4.509, 6.462], [8.998, 4.088, 11.202], [6.854, 7.806, 7.2], [10.115, 5.268, 8.825], [3.917, 1.172, 9.202], [3.853, 8.452, 11.77], [9.142, 8.653, 8.296], [6.147, 5.694, 5.926], [2.276, 0.732, 5.496], [8.913, 0.657, 7.263], [0.232, 6.054, 11.253], [10.33, 0.14, 5.118], [3.134, 5.414, 15.794], [8.212, 4.478, 7.17], [10.188, 0.192, 11.328], [4.796, 1.503, 5.346], [9.867, 1.262, 14.405], [2.027, 4.667, 6.416], [3.058, 6.744, 9.964], [8.758, 9.951, 11.603], [5.249, 2.056, 9.549], [0.05, 9.358, 8.716], [5.346, 3.663, 9.354], [4.036, 0.445, 12.519], [6.133, 9.765, 11.604], [3.415, 6.04, 12.549], [6.69, 4.342, 6.627], [7.545, 0.778, 5.002], [4.416, 7.71, 5.731], [2.776, 3.269, 6.006], [7.373, 0.097, 11.054], [5.593, 3.934, 7.769], [2.401, 5.958, 5.448], [9.656, 5.201, 7.278], [9.346, 6.672, 6.667], [7.387, 1.7, 11.458], [8.824, 0.057, 5.731], [8.461, 2.849, 16.813], [0.093, 4.488, 11.617], [0.476, 7.922, 9.505], [1.202, 10.078, 5.824], [2.55, 5.073, 7.904], [4.798, 6.534, 8.048], [8.449, 6.748, 10.199], [3.914, 4.199, 9.91], [6.364, 1.635, 5.759], [6.564, 4.289, 10.208], [6.475, 1.238, 7.342], [8.61, 2.554, 10.78], [3.366, 1.736, 6.113], [7.773, 1.135, 8.325], [0.888, 9.844, 7.414], [3.964, 6.916, 11.296], [8.456, 7.984, 6.992], [6.737, 3.186, 5.514], [5.542, 6.654, 10.927], [7.394, 0.021, 9.429], [1.851, 8.677, 5.23], [4.462, 3.53, 19.782], [4.599, 2.193, 23.572], [6.372, 9.951, 20.34], [6.494, 0.655, 18.316], [0.698, 10.382, 14.281], [2.848, 1.044, 23.996], [9.942, 1.799, 11.357], [3.395, 7.989, 14.705], [2.846, 10.11, 22.468], [6.351, 10.108, 22.467], [3.87, 4.166, 17.945], [4.598, 3.446, 21.99], [1.177, 3.514, 15.781], [6.351, 8.736, 23.937], [9.849, 8.735, 23.948], [8.11, 8.698, 21.985], [1.317, 7.056, 18.77], [2.846, 6.297, 23.997], [1.006, 6.654, 14.35], [4.599, 0.721, 22.181], [9.846, 4.855, 22.473], [8.098, 5.973, 22.177], [6.35, 1.044, 23.995], [10.174, 2.138, 19.796], [4.864, 8.446, 19.818], [4.598, 7.443, 23.569], [1.189, 3.462, 19.907], [1.09, 8.697, 21.985], [8.101, 3.448, 21.988], [7.8, 1.584, 19.494], [2.809, 7.987, 16.858], [6.345, 4.245, 20.216], [1.098, 0.724, 22.18], [2.845, 4.856, 22.475], [4.597, 5.97, 22.182], [0.928, 8.718, 19.826], [6.566, 7.428, 19.656], [6.35, 3.485, 23.943], [2.65, 2.106, 19.872], [8.101, 0.724, 22.177], [9.592, 7.44, 19.614], [8.884, 3.529, 15.42], [1.097, 3.446, 21.993], [2.844, 8.736, 23.937], [6.348, 6.295, 23.996], [8.101, 2.191, 23.57], [6.348, 4.857, 22.472], [2.838, 6.046, 17.82], [4.6, 8.696, 21.985], [4.793, 9.802, 18.254], [2.846, 4.658, 20.414], [10.079, 5.866, 18.425], [8.199, 9.903, 18.252], [9.858, 4.691, 20.308], [7.039, 2.06, 16.96], [8.1, 7.443, 23.568], [9.798, 9.908, 20.382], [9.844, 3.483, 23.946], [8.194, 3.426, 19.899], [3.136, 0.551, 18.674], [1.095, 7.444, 23.569], [4.299, 2.732, 14.797], [9.845, 6.292, 23.997], [9.849, 10.105, 22.47], [9.848, 1.04, 23.998], [1.096, 5.972, 22.181], [8.028, 8.672, 19.876], [8.619, 4.071, 17.99], [4.059, 6.846, 19.049], [3.069, 3.237, 16.234], [2.848, 3.486, 23.948], [1.098, 2.19, 23.575], [9.781, 7.164, 14.942], [3.477, 1.924, 13.413], [9.975, 8.899, 14.918], [0.972, 10.306, 18.532], [0.294, 4.062, 13.142], [9.575, 1.691, 17.233], [7.738, 6.671, 14.886], [1.879, 1.609, 14.139], [9.084, 6.45, 13.205], [7.908, 6.284, 13.697], [7.119, 5.817, 11.041], [10.476, 2.976, 14.591], [1.232, 3.856, 10.651], [2.795, 8.553, 15.728], [2.839, 1.474, 17.04], [6.993, 5.743, 12.961], [2.858, 9.513, 20.222], [2.231, 9.668, 15.55], [9.84, 6.579, 16.664], [2.711, 6.314, 14.232], [0.774, 10.122, 12.338], [1.194, 4.625, 18.244], [4.948, 1.735, 19.052], [9.745, 0.687, 18.722]]}, "structure_after_r2SCAN": {"cell_angstrom": [10.5, 10.5, 29.0], "elements": "O Si Si O O Si Si O O Si O O Si O O O O O Si O O O O O O O O O Si O O Si O O O Si Si O O O Si O O O Si O O Si O O Si Si Si O Si O O O O Si O O Si Si Si O Si Si O O O O Hf Hf O Hf Hf O O O Hf Hf O O O O O O O O O O Hf O O O Hf Hf Hf O O O O O O Hf O Hf O O O O O O O O O Hf Hf Hf O O O Hf O O O Hf O O Hf Hf Hf O O Hf O O Hf O O Hf O Hf Ti Ti O O O O O O O C Ti Ti O C O O O O O Ti O O O Ti", "tags": "100010111110100100110000101010101110111100001000010111000110101000100110121112112212122212122221121221112221121211222221211111121211212222111122111111111111111111111111", "positions_angstrom": [[0.14, 0.0, 9.794], [2.773, 7.508, 5.884], [5.548, 6.995, 6.688], [3.584, 1.217, 7.629], [2.703, 1.903, 9.964], [3.217, 6.475, 8.394], [10.089, 6.585, 9.885], [3.294, 3.289, 12.19], [4.192, 10.268, 9.882], [4.548, 9.932, 11.447], [8.389, 2.401, 9.163], [2.497, 7.604, 7.483], [2.763, 3.356, 10.667], [8.548, 8.969, 5.726], [0.393, 4.509, 6.462], [9.034, 4.085, 11.24], [6.854, 7.806, 7.2], [10.115, 5.268, 8.825], [3.943, 1.205, 9.197], [3.842, 8.537, 11.771], [9.142, 8.653, 8.296], [6.147, 5.694, 5.926], [2.276, 0.732, 5.496], [8.913, 0.657, 7.263], [0.252, 6.052, 11.26], [10.33, 0.14, 5.118], [3.574, 5.775, 15.927], [8.212, 4.478, 7.17], [10.218, 0.198, 11.343], [4.796, 1.503, 5.346], [10.092, 1.406, 14.712], [2.027, 4.667, 6.416], [3.081, 6.758, 9.978], [8.783, 9.962, 11.612], [5.275, 2.086, 9.555], [0.05, 9.358, 8.716], [5.371, 3.695, 9.362], [4.113, 0.552, 12.517], [6.158, 9.789, 11.624], [3.442, 6.165, 12.622], [6.69, 4.342, 6.627], [7.545, 0.778, 5.002], [4.416, 7.71, 5.731], [2.776, 3.269, 6.006], [7.4, 0.113, 11.064], [5.593, 3.934, 7.769], [2.401, 5.958, 5.448], [9.656, 5.201, 7.278], [9.346, 6.672, 6.667], [7.413, 1.715, 11.472], [8.824, 0.057, 5.731], [9.04, 3.247, 17.05], [0.129, 4.487, 11.637], [0.476, 7.912, 9.498], [1.202, 10.078, 5.824], [2.55, 5.073, 7.904], [4.798, 6.534, 8.048], [8.462, 6.755, 10.239], [3.932, 4.228, 9.902], [6.364, 1.635, 5.759], [6.58, 4.326, 10.231], [6.475, 1.238, 7.342], [8.636, 2.563, 10.783], [3.366, 1.736, 6.113], [7.773, 1.135, 8.325], [0.888, 9.844, 7.414], [3.968, 6.992, 11.318], [8.456, 7.984, 6.992], [6.737, 3.186, 5.514], [5.552, 6.715, 10.984], [7.41, 0.028, 9.439], [1.851, 8.677, 5.23], [5.046, 3.996, 19.952], [5.196, 2.615, 23.799], [6.972, 10.383, 20.568], [7.083, 1.064, 18.581], [0.812, 10.477, 14.349], [3.445, 1.466, 24.223], [9.964, 1.799, 11.353], [3.315, 8.276, 14.669], [3.443, 10.532, 22.695], [6.948, 10.531, 22.694], [4.452, 4.616, 18.112], [5.196, 3.868, 22.217], [1.76, 3.717, 15.737], [6.948, 9.158, 24.164], [10.446, 9.157, 24.175], [8.707, 9.12, 22.212], [1.85, 7.547, 18.821], [3.444, 6.719, 24.224], [1.158, 6.566, 14.64], [5.196, 1.143, 22.408], [10.443, 5.277, 22.7], [8.695, 6.396, 22.404], [6.947, 1.466, 24.222], [10.77, 2.597, 20.046], [5.437, 8.875, 20.034], [5.195, 7.865, 23.796], [1.78, 3.935, 20.119], [1.688, 9.119, 22.212], [8.698, 3.87, 22.215], [8.417, 1.998, 19.749], [3.448, 8.364, 16.902], [6.937, 4.672, 20.439], [1.695, 1.146, 22.406], [3.442, 5.278, 22.702], [5.194, 6.393, 22.409], [1.526, 9.151, 20.024], [7.14, 7.865, 19.882], [6.947, 3.907, 24.17], [3.233, 2.586, 20.044], [8.698, 1.146, 22.404], [10.204, 7.867, 19.889], [9.46, 3.864, 15.633], [1.694, 3.868, 22.22], [3.441, 9.158, 24.164], [6.946, 6.718, 24.222], [8.698, 2.613, 23.797], [6.946, 5.279, 22.699], [3.41, 6.482, 17.952], [5.197, 9.118, 22.212], [5.383, 10.24, 18.494], [3.43, 5.114, 20.63], [10.638, 6.317, 18.645], [8.802, 10.331, 18.5], [10.445, 5.146, 20.518], [7.615, 2.462, 17.216], [8.697, 7.865, 23.795], [10.4, 10.332, 20.613], [10.441, 3.905, 24.173], [8.784, 3.849, 20.128], [3.732, 1.007, 18.887], [1.692, 7.866, 23.796], [4.525, 2.943, 14.745], [10.442, 6.714, 24.224], [10.446, 10.527, 22.697], [10.445, 1.462, 24.225], [1.693, 6.394, 22.408], [8.62, 9.083, 20.106], [9.192, 4.46, 18.221], [4.574, 7.333, 19.22], [3.608, 3.629, 16.32], [3.445, 3.908, 24.175], [1.695, 2.612, 23.802], [9.934, 7.198, 15.13], [3.62, 2.054, 13.432], [10.144, 8.913, 14.9], [1.573, 10.758, 18.786], [0.417, 4.026, 13.144], [10.171, 2.112, 17.489], [7.88, 6.766, 14.968], [2.021, 1.663, 14.124], [9.317, 6.357, 13.395], [8.1, 6.325, 13.792], [7.125, 5.861, 11.081], [10.907, 3.08, 14.699], [1.253, 3.865, 10.645], [3.004, 8.844, 15.813], [3.491, 1.892, 17.231], [7.172, 5.877, 13.007], [3.451, 9.956, 20.452], [2.275, 9.879, 15.782], [10.012, 6.925, 16.943], [2.87, 6.481, 14.346], [0.784, 10.195, 12.408], [1.761, 5.068, 18.41], [5.551, 2.172, 19.315], [10.326, 1.135, 18.99]]}, "run_times": ["melt and quench of 2 cells with the learned potential PET-MAD, 64 runs (168 atoms): 2,254 to 6,858 s each on 4 vCPUs (AMD EPYC, Intel Xeon).", "r²SCAN relaxation, 124 runs (168 atoms): 97 to 1,110 s each on 16 vCPUs (AMD EPYC, Intel Xeon).", "HSE06 single point, 4 runs (168 atoms): 434 to 783 s each on 16 vCPUs (AMD EPYC, Intel Xeon)."]}